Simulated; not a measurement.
{"formula": "YPd", "space_group": "Pm-3m", "property": "orbital make-up of the electronic states", "method": {"name": "r²SCAN, with Löwdin's projections of the states", "program": "our DFT code", "known_error": "In our tests on 61 crystals, our DFT code and VASP agreed within 0.05 eV on a centre and 1 point on a share nine times in ten, but another choice of orbitals often changes a share by 10 to 60% of itself, and typically moves a centre by 0.1 eV, or by 0.3 for an early metal's d and 0.7 for a metal's p."}, "notes": ["Our DFT code projects the states on free atoms' orbitals, made orthogonal by Löwdin's method, and our own script averages over energy, so counts and shares are approximate.", "A shell's centre is the mean energy of the middle 80% of its filled states, over all its element's atoms, and its marks are the means around their 10% and 90% points. Its count includes its share of the bonds, so a formally empty shell has one too.", "Energies are from the Fermi level, and states are counted down to −12 eV, or −17 for Y 4d. A shell may have gaps between its marks, so its centre is a mean and needn't be a level. Weight in a distant band can pull a mark far out, and the centre too.", "Densities of states are of both spins, and are converged to about 5%, except beside narrow peaks and in dips. Those at the Fermi level are averaged over about 0.1 eV, so beside a steep edge they take in its tail.", "The rest of the states lies in shells that aren't named, such as most elements' outer s, or in no orbital, as between the atoms. Most metals' empty p shells aren't projected on, so their neighbours' counts and shares take in part of that weight.", "The d shell of Y is wide enough to take in part of the neighbours' states, so its weight in the filled states and at the Fermi level can be too high."], "values": {"filled_shells": {"Y 4d": {"electrons_per_atom": 2.0, "centre_eV": -2.46, "lower_mark_eV": -4.3, "upper_mark_eV": -0.3}, "Pd 4d": {"electrons_per_atom": 9.3, "centre_eV": -3.44, "lower_mark_eV": -4.2, "upper_mark_eV": -2.5}}, "states_at_the_fermi_level_per_eV_per_atom": 0.56, "mean_states_per_eV_per_atom_in_ranges_from_the_fermi_level": {"−1.5 to 0 eV": 0.46, "−0.3 to 0 eV": 0.55, "0 to 0.3 eV": 0.63, "0 to 1.5 eV": 0.99}, "shares_at_the_fermi_level_percent": {"Y 4d": 58, "Pd 4d": 15, "the rest": 27}, "states_at_the_fermi_level_per_eV_per_atom_of_its_element": {"Y 4d": 0.66, "Pd 4d": 0.17}}, "structure": {"cell": {"a": 3.498}, "sites": [["Y", "1a", 0, 0, 0], ["Pd", "1b", 0.5, 0.5, 0.5]], "relaxed_in": "r²SCAN", "starting_structure": "a calculated one from the Alexandria database"}, "ground_state": {"method": "r²SCAN", "program": "our DFT code", "energy_above_hull_meV_per_atom": 34, "magnetic_order": "none"}, "notes_on_the_results": {"notes": ["Within 1.5 eV of the Fermi level the density of states, per eV and atom and averaged over about 0.1 eV, is highest (1.87) at +1.35 eV. It stays above half of that from +0.98 to +1.48 eV. Within 1.5 eV of the Fermi level it is lowest (0.33) at −1.15 eV.", "The remaining notes are on the crystal's structure and ground state.", "The crystal lies 34 meV per atom above another structure of this formula, one from the Materials Project in space group Cmcm."]}, "run_times": {"this_property": ["Our DFT code, r²SCAN single point with density of states (2 atoms, 10×10×10 k-mesh, 19×19×19 k-mesh for the density of states): 8 s on 4 vCPUs (Intel Xeon)."]}}